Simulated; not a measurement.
{"formula": "C10H11N3O2", "space_group": "P-1", "property": "effective masses", "method": {"name": "r²SCAN+rVV10 without spin–orbit coupling or phonons, as the bare bands' conductivity masses, averaged over each edge's carriers at 300 K", "program": "The DFT code and BoltzTraP2 26.3.1"}, "notes": ["A carrier's mass is the harmonic mean over directions.", "The distance to the next band is the least at one k-point, among the states within 0.1 eV of the edge.", "Values are capped at 50 mₑ. A heavier mass is only rough, and the interpolation's noise can make it far too light.", "Coordinates of k are in the reciprocal axes of the conventional cell."], "caution": "The crystal's structure or ground state is in some doubt; see the notes after the results.", "values": {"electron_mass_mₑ": 9.4, "electron_masses_by_direction_mₑ": {"at 9° from b": 4.1, "at 9° from a": 14, "at 3° from the normal to the ab plane": "over 50"}, "electron_density_of_states_mass_mₑ": 9.1, "effective_density_of_conduction_states_at_300_K_per_cm3": 6.9e+20, "conduction_bottom_at": "zone-boundary point k = (0, 0, 0.5)", "distance_to_the_next_conduction_band_eV": 0.21, "hole_mass_mₑ": 3.3, "hole_masses_by_direction_mₑ": {"at 6° from [10−1]": 1.7, "at 17° from [101]": 3.4, "at 3° from the normal to the ac plane": 34}, "hole_density_of_states_mass_mₑ": 3.9, "effective_density_of_valence_states_at_300_K_per_cm3": 2e+20, "valence_top_at": "zone-boundary point k = (0.5, 0, 0)", "distance_to_the_next_valence_band_eV": 0.23}, "structure": {"cell": {"a": 7.321, "b": 7.83, "c": 8.922, "alpha": 109.65, "beta": 94.86, "gamma": 90.68}, "sites": [["C", "2i", -0.0075, 0.1988, 0.4276], ["C", "2i", 0.0815, 0.1749, 0.2875], ["C", "2i", 0.1047, 0.3226, 0.2324], ["C", "2i", 0.1443, 0.007, 0.2023], ["C", "2i", 0.1846, 0.3, 0.0944], ["C", "2i", 0.2256, 0.9832, 0.0616], ["C", "2i", 0.2462, 0.129, 0.0006], ["C", "2i", 0.3318, 0.2579, 0.7978], ["C", "2i", 0.4153, 0.1874, 0.6398], ["C", "2i", 0.4509, 0.3383, 0.5733], ["H", "2i", 0.0588, 0.4552, 0.2998], ["H", "2i", 0.1291, 0.8924, 0.2429], ["H", "2i", 0.2005, 0.4146, 0.0543], ["H", "2i", 0.1954, 0.3088, 0.7808], ["H", "2i", 0.3237, 0.0798, 0.5556], ["H", "2i", 0.3263, 0.4104, 0.5623], ["H", "2i", 0.3527, -0.0143, 0.7991], ["H", "2i", 0.4166, 0.3712, 0.8821], ["H", "2i", 0.447, 0.562, 0.3479], ["H", "2i", 0.4551, 0.8746, 0.3422], ["H", "2i", 0.4981, 0.7145, 0.5444], ["O", "2i", 0.2616, 0.6854, 0.0392], ["O", "2i", 0.347, 0.7722, 0.8488], ["N", "2i", 0.0813, 0.7786, 0.4577], ["N", "2i", 0.2814, 0.8039, 0.9791], ["N", "2i", 0.3172, 0.112, 0.8636]], "relaxed_in": "r²SCAN+rVV10", "starting_structure": "a measured one from the Crystallography Open Database"}, "ground_state": {"method": "r²SCAN+rVV10", "program": "dft", "energy_above_hull_meV_per_atom": 319, "magnetic_order": "none"}, "notes_on_the_results": {"notes": ["Electrons, whose edge lies at the zone-boundary point k = (0, 0, 0.5): 4.09 mₑ at 9° from b, 14.2 at 9° from a and 270 at 3° from the normal to the ab plane, with a harmonic mean of 9.42. Their density-of-states mass, with all bands and valleys, is 9.08 mₑ. At the edge's own wavevector, the next band lies 0.40 eV higher. Among the states within 0.1 eV of the edge, that vertical distance falls to about 0.21 eV.", "The remaining notes are on the crystal's structure and ground state.", "Its volume ends 9% smaller than in the measured structure from which it began. The calculation leaves out thermal and zero-point expansion.", "In our tests on crystals of molecules, so narrow a gap in r²SCAN+rVV10 was typically 25 to 40% narrower than HSE06's, which may itself be too narrow."], "on_the_method": {"known_error": "We have no test on crystals of molecules or on bands as narrow as its electrons' and holes', whose masses depend strongly on the functional, and whose real carriers often hop as small polarons."}}, "run_times": {"this_property": ["r²SCAN+rVV10 single point with band energies, 4 runs (52 atoms, 24 k-points): from 11 s (bands at 61 k-points) to 29 s (bands at 320 k-points) on 16 vCPUs (AMD EPYC), summing to 97 s.", "BoltzTraP2, band interpolation and Boltzmann transport (52 atoms, 4 bands, 314 irreducible k-points): 3 s on 4 vCPUs (AMD EPYC).", "Together these used 26 vCPU-minutes."]}}